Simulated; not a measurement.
{"formula": "PbZrO3", "space_group": "Amm2", "property": "surface energy and band edges", "of": {"face": "(1 0 0)", "termination": "half a plane of PbO, with ZrO2 at 2.07 Å beneath it as cut"}, "method": {"name": "r²SCAN on a slab, with HSE06 for the band edges that are marked so", "program": "dft", "known_error": "In our tests on ten faces, ionisation energies were on average 0.4 eV off in HSE06 and 0.8 in r²SCAN, and up to 1.1 and 1.7 too low (MgO), and seven faces' affinities 0.3 and 0.4 eV off on average, and up to 0.9 and 1.2; the surface energy is untested."}, "notes": ["The cut leaves half of one plane on each side, and a face that ends in a whole plane can have very different values.", "The cut breaks 11.3 Pb–O (2.65 Å) and 5.6 Zr–O (2.09 Å) bonds per nm², for the two new faces together.", "The slab is bare and stoichiometric. A learned potential (PET-OMat) chose its cut and starting positions, from which r²SCAN relaxed it, with its middle held. A reconstruction may have been missed.", "The remaining notes are on the crystal's structure and ground state.", "A real form can lie above another if it is made at high pressure or temperature. DFT can also misrank two forms, as r²SCAN puts rutile above anatase, and hcp Co above bcc.", "The gap in r²SCAN is typically 20 to 30% too narrow, by our tests.", "With spin–orbit coupling a gap in r²SCAN is usually too narrow, so it needn't be nearer the real one than the gap without."], "caution": "Some of these results are doubtful; see the notes after them.", "values": {"surface_energy_J_per_m2": 0.92, "ionisation_energy_eV": 5.86, "electron_affinity_eV": 2.74, "ionisation_energy_hse06_eV": 6.25, "electron_affinity_hse06_eV": 2.56, "gap_at_face_eV": 3.12, "tensile_surface_stress_averaged_over_directions_N_per_m": 1.4, "outer_atoms_move_out_from_slab_middle_A": {"O": -0.04, "Pb": -0.16}}, "structure": {"cell": {"a": 4.134, "b": 5.894, "c": 6.024}, "sites": [["Pb", "2a", 0, 0, 0], ["Zr", "2b", 0.5, 0, 0.4408], ["O", "2a", 0, 0, 0.389], ["O", "4e", 0.5, 0.2342, 0.1516]], "relaxed_in": "r²SCAN", "starting_structure": "a calculated one from the Materials Project", "slab": {"atoms": 60, "thickness_A": 24.8, "surface_cell": {"a": 4.21, "b": 8.43, "gamma": 88.7}}}, "ground_state": {"method": "r²SCAN", "program": "dft", "energy_above_hull_meV_per_atom": 41, "magnetic_order": "none"}, "notes_on_the_results": {"notes": ["The surface stress isn't converged with thickness: a thinner slab gives 1.8 N/m.", "The values leave out spin–orbit coupling, which takes the crystal's gap from 3.12 to 2.84 eV, and can move both band edges.", "Another cut of this face gives 0.92 J/m², as the mean of its two sides.", "The remaining notes are on the crystal's structure and ground state.", "Another structure of this formula, a measured one (COD 2003071) in space group Pbam, lies 8 meV per atom below the crystal."]}, "run_times": {"this_property": ["The learned potential PET-OMat, first guess at the structure, which DFT may not use (5 atoms): 10 s on 4 vCPUs (AMD EPYC).", "The learned potential PET-OMat, screening and relaxations of candidate slabs, 4 runs (at most 128 atoms): from 64 s (1 face) to 3.2 min (12 faces) on 16 vCPUs, summing to 7.0 min.", "r²SCAN single point, 17 runs: from 3 s (5 atoms, 150 k-points) to 98 s (10 atoms, 1,456 k-points) on 4 vCPUs, summing to 9.2 min.", "r²SCAN single point, 7 runs: from 28 s (35 atoms, 20 k-points, cell with vacuum) to 3.6 min (70 atoms, 70 k-points, cell with vacuum) on 16 vCPUs, summing to 9.8 min.", "r²SCAN single point (60 atoms, 91 k-points, cell with vacuum): 7 s on one H100 GPU.", "r²SCAN relaxation in a fixed cell, 2 runs (16 k-points, cell with vacuum): 33 s (20 atoms, 7 steps) and 41 s (30 atoms, 8 steps) on 4 vCPUs.", "r²SCAN relaxation in a fixed cell, 4 runs (cell with vacuum): from 19 s (25 atoms, 12 k-points, 6 steps) to 50 s (60 atoms, 8 k-points, 10 steps) on 16 vCPUs, summing to 2.0 min.", "r²SCAN single point with band energies, 3 runs (cell with vacuum): from 18 s (30 atoms, 25 k-points, bands at 34 k-points) to 90 s (60 atoms, 15 k-points, bands at 35 k-points) on 16 vCPUs (AMD EPYC), summing to 2.4 min.", "r²SCAN single point with band energies, 2 runs (5 atoms, bands at 1 k-point): 5 s (105 k-points) and 5 s (5×5×5 k-mesh) on 4 vCPUs (AMD EPYC).", "HSE06 single point with band energies (5 atoms, 105 k-points, bands at 5 k-points): 9 s on 16 vCPUs (Intel Xeon).", "HSE06 single point, 3 runs (cell with vacuum): from 56 s (20 atoms, 9 k-points) to 6.4 min (40 atoms, 6 k-points) on 16 vCPUs (AMD EPYC), summing to 9.0 min.", "Together these used 8.8 vCPU-hours and 7 s of an H100.", "These runs were for 6 cuts of its faces together."]}}